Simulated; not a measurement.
{"formula": "Al7BN8", "space_group": "Cm", "property": "a dopant's or impurity's charge states, levels and formation energy", "of": {"defect": "La on Al's site", "site": ["Al", "4b", 0.3422, 0.2447, 0.1726]}, "series": ["Guests on Al's site in Al7BN8 (Cm)", "La on Al's site in different crystals"], "results": {"r²SCAN": {"method": {"name": "r²SCAN supercell at one k-point, searched from several starting structures in PBEsol, corrected for its size, and set against HSE06's band edges, with the energies of the states that are stable or nearly so from a larger supercell of 240 atoms", "program": "VASP 6.6.1 for the supercells and the alignment of the band edges, and our DFT code for the host's permittivities, gap in HSE06 and competing phases, with our own scripts for the search, the relaxations and the size correction", "known_error": "As it's run here, against 16 measured levels of s and p elements on a site (12 in Si or Ge), this method was 0.09 eV off on average, or 7% of the gap (34% at worst), where guessing mid-gap is 31% off. That passed our mark. It gave no value for 2 more. The tests of the method as it's run here weren't blind: the calculation, and our rules for which values count, were refined after results on those cases had been seen, though nothing was fitted to them. Formation energies were checked only for 8 interstitial 3d metals in Si, and were 0.43 eV (16%) from measured ones on average, and mostly too low.", "formation_energies": "They are VASP's, all raised by 0.02 eV, which is our DFT code's difference from it on single points at a charge of 0, each with its own elements. That is because VASP's PAW files here are lighter."}, "values": {"host_band_gap_in_HSE06_eV": 5.08, "stable_charges": null, "transition_levels": [{"charges": "+2/0", "above_valence_band_eV": null, "below_conduction_band_eV": null}, {"charges": "0/-1", "above_valence_band_eV": 4.6, "below_conduction_band_eV": 0.49}, {"charges": "-1/-2", "above_valence_band_eV": 4.77, "below_conduction_band_eV": 0.32}], "formation_energy_with_fermi_level_at_valence_band_top_eV": {"+2": null, "0": 3.12, "-1": 7.72, "-2": 12.49, "-3": 18.18, "-4": 23.55}, "formation_energy_with_fermi_level_in_mid_gap_eV": 3.12, "growth_for_these_energies": {"favours_the_defect": "most", "chemical_potentials_from_elements_at_0_K_eV": {"La": -1.24, "Al": -1.03}, "in_equilibrium_with": ["the phases into which the crystal would decompose, in its place", "solid BN from the Materials Project", "solid LaBN₂ from the Materials Project", "solid AlN from the Materials Project"]}, "unpaired_electrons": {"+2": 0, "0": 0, "-1": 1, "-2": 0}}, "bader_charges": {"method": "Bader's partition of r²SCAN's density in our DFT code, on VASP's structures and spins, in units of e. They are usually much smaller than formal charges.", "by_the_cell's_charge": {"+2": {"guest": 1.83, "atom_that_it_replaces": 2.5, "nearest_neighbours": [{"element": "N", "count": 4, "mean_charge": -1.94, "in_the_perfect_crystal": -2.45}]}, "0": {"guest": 1.83, "atom_that_it_replaces": 2.5, "nearest_neighbours": [{"element": "N", "count": 4, "mean_charge": -2.32, "in_the_perfect_crystal": -2.45}]}, "−1": {"guest": 1.59, "atom_that_it_replaces": 2.5, "nearest_neighbours": [{"element": "N", "count": 4, "mean_charge": -2.37, "in_the_perfect_crystal": -2.45}]}, "−2": {"guest": 1.56, "atom_that_it_replaces": 2.5, "nearest_neighbours": [{"element": "N", "count": 4, "mean_charge": -2.36, "in_the_perfect_crystal": -2.45}]}}}, "second_code": {"method": "Our DFT code repeated the stable states in r²SCAN as single points on VASP's structures and spins, with its own PAW files and its own energies of the elements. It then searched each for a lower electronic state, with the spin free and the atoms held. The structures, the band edges, any change in a larger supercell and any hydrogen-like estimate are taken from the first calculation, so those aren't checked.", "levels_above_valence_band": {"(0/−1)": {"VASP_eV": 4.6, "dft_eV": 4.57, "difference_as_percent_of_the_gap": -0.7}, "(−1/−2)": {"VASP_eV": 4.77, "dft_eV": 4.74, "difference_as_percent_of_the_gap": -0.5}}, "formation_energy_from_the_elements_in_mid_gap": {"VASP_eV": 2.9, "dft_eV": 2.91, "difference_as_percent": 0.6}, "search_by_charge": {"+2": "It found no state more than 0.05 eV lower.", "0": "It found no state more than 0.05 eV lower.", "−1": "It found no state more than 0.05 eV lower.", "−2": "It found no state more than 0.05 eV lower."}}, "g0w0": {"method": "Our DFT code ran G₀W₀ from r²SCAN, without spin–orbit coupling, on the host's own cell, with a k-mesh of 3×3×3, and on the defect's closed shells, with the supercell's 96 sites and one k-point. A closed shell's quasiparticle gives the level with the atoms held, and our own code corrects that for the cell's size, taking its charge as a point. VASP's energy of the relaxation that follows is added where an electron leaves, and subtracted where one arrives. A level that takes several electrons at once is the mean of its steps. These levels weren't converged in the cell's size or checked against measurements, and a d or f level can depend strongly on the functional from which G₀W₀ starts.", "host's_gap_eV": 5.84, "levels": {"(0/−1)": {"r²SCAN's_level_as_percent_of_HSE06's_gap": 90, "G₀W₀'s_level_above_its_valence_band_eV": 5.04, "as_percent_of_its_gap": 86, "steps": [{"from_charge": 0, "to_charge": -1, "G₀W₀'s_level_with_the_atoms_held_eV": 5.91, "r²SCAN's_relaxation_energy_eV": 0.85, "change_in_a_larger_supercell_eV": -0.02}]}, "(−1/−2)": {"r²SCAN's_level_as_percent_of_HSE06's_gap": 94, "G₀W₀'s_level_above_its_valence_band_eV": 5.0, "as_percent_of_its_gap": 86, "steps": [{"from_charge": -2, "to_charge": -1, "G₀W₀'s_level_with_the_atoms_held_eV": 4.07, "change_in_a_larger_supercell_eV": -0.03}]}}}}, "HSE06": {"method": {"name": "HSE06 supercell at one k-point, with the atoms relaxed from where r²SCAN left them after a search in PBEsol, and corrected for its size, with r²SCAN's changes of energy in a larger supercell of 240 atoms", "program": "Our DFT code, after the semilocal runs in VASP 6.6.1, with our own scripts for the search, the relaxations and the size correction", "known_error": "As it's run here, against 18 measured levels of s and p elements on a site (13 in Si or Ge), this method was 0.08 eV off on average, or 9% of the gap (36% at worst), and mostly too high, where guessing mid-gap is 32% off. That passed our mark. The tests of the method as it's run here weren't blind: the calculation, and our rules for which values count, were refined after results on those cases had been seen, though nothing was fitted to them."}, "values": {"host_band_gap_eV": 5.04, "stable_charges": null, "transition_levels": [{"charges": "+3/+2", "above_valence_band_eV": null, "below_conduction_band_eV": null}, {"charges": "+2/0", "above_valence_band_eV": null, "below_conduction_band_eV": null}, {"charges": "0/-1", "above_valence_band_eV": 4.51, "below_conduction_band_eV": 0.53}, {"charges": "-1/-2", "above_valence_band_eV": 4.56, "below_conduction_band_eV": 0.48}]}}, "DD-RSH-CAM": {"method": {"name": "DD-RSH-CAM supercell at one k-point, with the atoms relaxed from where r²SCAN left them after a search in PBEsol, and corrected for its size, with r²SCAN's changes of energy in a larger supercell of 240 atoms", "program": "Our DFT code, after the semilocal runs in VASP 6.6.1, with our own scripts for the search, the relaxations and the size correction", "known_error": "As it's run here, against 16 measured levels of s and p elements on a site (13 in Si or Ge), this method was 0.10 eV off on average, or 10% of the gap (42% at worst), and mostly too high, where guessing mid-gap is 31% off. That passed our mark. It gave no value for 2 more. The tests of the method as it's run here weren't blind: the calculation, and our rules for which values count, were refined after results on those cases had been seen, though nothing was fitted to them."}, "values": {"host_band_gap_eV": 5.89, "stable_charges": null, "transition_levels": [{"charges": "+4/+3", "above_valence_band_eV": 0.23, "below_conduction_band_eV": 5.66}, {"charges": "+3/0", "above_valence_band_eV": null, "below_conduction_band_eV": null}, {"charges": "0/-1", "above_valence_band_eV": 5.01, "below_conduction_band_eV": 0.89}, {"charges": "-1/-2", "above_valence_band_eV": 5.17, "below_conduction_band_eV": 0.73}]}}}, "formation_energy_from_the_elements_in_mid_gap": {"about": "The guest comes from its element at 0 K, and any atom that it replaces returns to its own, so no compound limits their chemical potentials. The Fermi level is in the middle of HSE06's gap, and each method has its own lowest charge there. The elements have r²SCAN's structures and magnetic orders in each method, but for weak moments and moves worth under 0.05 eV, and any change that r²SCAN found in a larger supercell is added in each. Unless it's noted otherwise, the r²SCAN and rev-vdW-DF2 values are VASP's, shifted by our DFT code's difference from it on single points in r²SCAN. The HSE06 value comes from the same code and supercells as its levels, with no dispersion forces. The rev-vdW-DF2 value comes from single points in VASP on r²SCAN's structures and spins, at each charge within 0.5 eV of the lowest in r²SCAN. HSE06's and rev-vdW-DF2's formation energies haven't been checked against measurements. HSE06's value rests on elemental La, and a hybrid is poorly suited to a metal with partly filled d bands.", "r²SCAN": {"program": "VASP, shifted towards our DFT code", "charge": 0, "energy_eV": 2.91}, "HSE06": {"program": "our DFT code", "charge": 0, "energy_eV": 2.79, "by_charge_with_fermi_level_at_valence_band_top_eV": {"0": 2.79, "−1": 7.3, "−2": 11.87}}, "rev-vdW-DF2": {"program": "VASP, shifted towards our DFT code", "charge": 0, "energy_eV": 3.07}, "agreement": {"on_the_sign": "they agree", "spread_eV": 0.28, "spread_as_percent_of_the_mean_size": 10}}, "explaining_quantities": {"about": "These are for the first supercell, and the charges that came out stable, except those whose energy is only an estimate. Each functional relaxes from the last one's structure, and stops once it's predicted to gain under 8 meV more (16 in r²SCAN, after its first step), so distances may be a few hundredths of an Å off its own minimum, or still the last one's. One k-point can split bonds that should be equal, by as much as 6% for a soft centre in a narrow gap, and so a splitting of that size doesn't show a real distortion. A guest's move off its site may be false too. Orbitals are Kohn–Sham ones at the supercell's one k-point, which misses the band edges, and count from that functional's own valence-band top with no correction for the cell's charge, so they aren't transition levels. The nearest atoms needn't all be bonded.", "host_band_edges_on_r²SCAN's_structure_with_the_mean_potentials_aligned": {"r²SCAN": {"valence_band_top_eV": 0.0, "conduction_band_bottom_eV": 4.35}, "HSE06": {"valence_band_top_eV": -0.65, "conduction_band_bottom_eV": 4.43}}, "host_static_permittivity_in_r²SCAN_principal_values": [8.9, 9.5, 9.6], "r²SCAN": {"moments_and_shares": "within VASP's atomic spheres", "nearest_atoms_of_the_replaced_atom_Å": {"N": [1.85, 1.88, 1.93, 1.93]}, "by_charge": {"+2": {"is_settled": false, "nearest_atoms_Å": {"N": [2.28, 2.3, 2.35, 2.76, 2.77]}, "guest_off_its_site_Å": 0.82, "largest_move_of_a_host_atom_Å": 1.61, "the_cell's_moment_μB": 0, "highest_filled_orbital": {"eV": 0.5, "percent_on_the_guest": 13}, "lowest_empty_orbital": {"eV": 3.54, "percent_on_the_guest": 33}}, "0": {"is_settled": false, "nearest_atoms_Å": {"N": [2.23, 2.32, 2.33, 2.35]}, "guest_off_its_site_Å": 0.17, "largest_move_of_a_host_atom_Å": 0.55, "the_cell's_moment_μB": 0, "highest_filled_orbital": {"eV": 0.32, "percent_on_the_guest": 10}, "lowest_empty_orbital": {"eV": 4.41, "percent_on_the_guest": 44}}, "-1": {"is_settled": false, "nearest_atoms_Å": {"N": [2.26, 2.29, 2.34, 2.43]}, "guest_off_its_site_Å": 0.29, "largest_move_of_a_host_atom_Å": 0.58, "the_cell's_moment_μB": 1, "moment_on_the_guest_μB": 0.15, "highest_filled_orbital": {"eV": 2.97, "percent_on_the_guest": 33}, "lowest_empty_orbital": {"eV": 4.29, "percent_on_the_guest": 34}}, "-2": {"is_settled": false, "nearest_atoms_Å": {"N": [2.26, 2.28, 2.33, 2.43]}, "guest_off_its_site_Å": 0.29, "largest_move_of_a_host_atom_Å": 0.58, "the_cell's_moment_μB": 0, "highest_filled_orbital": {"eV": 2.96, "percent_on_the_guest": 25}, "lowest_empty_orbital": {"eV": 4.85, "percent_on_the_guest": 35}}}}, "HSE06": {"moments_and_shares": "Hirshfeld's and Voronoi's, in our DFT code", "nearest_atoms_of_the_replaced_atom_Å": {"N": [1.85, 1.88, 1.93, 1.93]}, "by_charge": {"+3": {"is_settled": false, "nearest_atoms_Å": {"N": [2.35, 2.39, 2.47, 2.72]}, "guest_off_its_site_Å": 0.62, "largest_move_of_a_host_atom_Å": 1.76, "the_cell's_moment_μB": 1, "moment_on_the_guest_μB": 0.03, "highest_filled_orbital": {"eV": 0.23, "percent_on_the_guest": 6}, "lowest_empty_orbital": {"eV": 2.83, "percent_on_the_guest": 6}}, "+2": {"is_settled": false, "nearest_atoms_Å": {"N": [2.28, 2.3, 2.35, 2.75, 2.77]}, "guest_off_its_site_Å": 0.82, "largest_move_of_a_host_atom_Å": 1.61, "the_cell's_moment_μB": 0, "highest_filled_orbital": {"eV": 0.47, "percent_on_the_guest": 7}, "lowest_empty_orbital": {"eV": 4.36, "percent_on_the_guest": 15}}, "0": {"is_settled": false, "nearest_atoms_Å": {"N": [2.23, 2.31, 2.32, 2.33]}, "guest_off_its_site_Å": 0.17, "largest_move_of_a_host_atom_Å": 0.56, "the_cell's_moment_μB": 0, "highest_filled_orbital": {"eV": 0.3, "percent_on_the_guest": 4}, "lowest_empty_orbital": {"eV": 5.17, "percent_on_the_guest": 18}}, "-1": {"is_settled": false, "nearest_atoms_Å": {"N": [2.25, 2.28, 2.33, 2.42]}, "guest_off_its_site_Å": 0.3, "largest_move_of_a_host_atom_Å": 0.58, "the_cell's_moment_μB": 1, "moment_on_the_guest_μB": 0.24, "highest_filled_orbital": {"eV": 3.3, "percent_on_the_guest": 18}, "lowest_empty_orbital": {"eV": 5.03, "percent_on_the_guest": 16}}, "-2": {"is_settled": false, "nearest_atoms_Å": {"N": [2.27, 2.29, 2.34, 2.45]}, "guest_off_its_site_Å": 0.3, "largest_move_of_a_host_atom_Å": 0.59, "the_cell's_moment_μB": 0, "highest_filled_orbital": {"eV": 3.2, "percent_on_the_guest": 14}, "lowest_empty_orbital": {"eV": 5.59, "percent_on_the_guest": 11}}}}, "DD-RSH-CAM": {"moments_and_shares": "Hirshfeld's and Voronoi's, in our DFT code", "nearest_atoms_of_the_replaced_atom_Å": {"N": [1.85, 1.88, 1.93, 1.93]}, "by_charge": {"+4": {"is_settled": false, "nearest_atoms_Å": {"N": [2.23, 2.33, 2.37, 2.62, 2.73]}, "guest_off_its_site_Å": 0.6, "largest_move_of_a_host_atom_Å": 1.87, "the_cell's_moment_μB": 0, "highest_filled_orbital": {"eV": 0.15, "percent_on_the_guest": 6}, "lowest_empty_orbital": {"eV": 2.94, "percent_on_the_guest": 3}}, "+3": {"is_settled": false, "nearest_atoms_Å": {"N": [2.23, 2.35, 2.39, 2.49, 2.73]}, "guest_off_its_site_Å": 0.62, "largest_move_of_a_host_atom_Å": 1.79, "the_cell's_moment_μB": 1, "moment_on_the_guest_μB": 0.03, "highest_filled_orbital": {"eV": 0.21, "percent_on_the_guest": 6}, "lowest_empty_orbital": {"eV": 4.05, "percent_on_the_guest": 8}}, "0": {"is_settled": false, "nearest_atoms_Å": {"N": [2.22, 2.31, 2.32, 2.33]}, "guest_off_its_site_Å": 0.16, "largest_move_of_a_host_atom_Å": 0.57, "the_cell's_moment_μB": 0, "highest_filled_orbital": {"eV": 0.33, "percent_on_the_guest": 2}, "lowest_empty_orbital": {"eV": 6.1, "percent_on_the_guest": 18}}, "-1": {"is_settled": false, "nearest_atoms_Å": {"N": [2.26, 2.28, 2.32, 2.44]}, "guest_off_its_site_Å": 0.31, "largest_move_of_a_host_atom_Å": 0.61, "the_cell's_moment_μB": 1, "moment_on_the_guest_μB": 0.24, "highest_filled_orbital": {"eV": 3.5, "percent_on_the_guest": 18}, "lowest_empty_orbital": {"eV": 5.92, "percent_on_the_guest": 16}}, "-2": {"is_settled": false, "nearest_atoms_Å": {"N": [2.27, 2.29, 2.34, 2.45]}, "guest_off_its_site_Å": 0.31, "largest_move_of_a_host_atom_Å": 0.6, "the_cell's_moment_μB": 0, "highest_filled_orbital": {"eV": 3.44, "percent_on_the_guest": 14}, "lowest_empty_orbital": {"eV": 6.53, "percent_on_the_guest": 12}}}}}, "structure": {"host": {"relaxed_in": "r²SCAN", "relaxed_by": "our DFT code", "cell": {"a": 9.766, "b": 6.092, "c": 7.183, "beta": 132.7}, "sites": [["Al", "2a", 0, 0, 0], ["Al", "2a", 0.0951, 0, 0.6771], ["Al", "2a", 0.5158, 0, 0.004], ["Al", "4b", 0.2637, 0.2519, 0.5113], ["Al", "4b", 0.3422, 0.2447, 0.1726], ["B", "2a", 0.5887, 0, 0.6741], ["N", "2a", 0.3234, 0, 0.0039], ["N", "2a", 0.4203, 0, 0.671], ["N", "2a", 0.7938, 0, 0.9766], ["N", "2a", 0.9055, 0, 0.6749], ["N", "4b", 0.0727, 0.2707, 0.5221], ["N", "4b", 0.1504, 0.2458, 0.1743]], "starting_structure": "an ordered model of a disordered alloy, made by putting other elements into a structure from the Materials Project or the Crystallography Open Database and relaxing it with the learned potential PET-OMat"}, "defect_in_r²SCAN": {"supercell_vectors_Å": [[9.766, 0.0, 0.005], [4.883, -9.137, 0.003], [-0.018, 0.0, -10.558]], "the_16_nearest_atoms_from_the_guest_by_charge_Å": {"+2, not settled": [["N", 0.8, -1.24, -1.69], ["N", 1.3, 1.73, 0.73], ["N", 0.81, 2.03, -0.72], ["N", -2.22, 0.42, -0.64], ["B", -0.19, -1.53, 2.26], ["N", 0.52, -2.42, 1.21], ["N", -1.61, -1.08, 1.98], ["Al", 0.05, -2.7, -0.81], ["Al", -2.56, 0.55, 1.17], ["Al", 0.09, 2.4, 1.99], ["N", -1.81, -2.52, -0.69], ["Al", 2.93, 0.73, 1.05], ["Al", -2.54, -1.1, -1.65], ["N", -1.72, 2.0, 1.93], ["Al", 2.65, -1.07, -1.61], ["N", 3.23, 0.45, -0.73]], "0, not settled": [["N", 0.85, -1.69, -1.19], ["N", 0.7, 0.08, 2.22], ["N", -2.33, 0.13, -0.07], ["N", 0.57, 1.89, -1.26], ["N", 2.93, 0.17, -0.06], ["Al", 0.08, -3.04, -0.21], ["B", -0.09, -0.96, 2.92], ["Al", -2.57, 0.22, 1.75], ["Al", -2.61, -1.39, -1.04], ["Al", 2.57, 0.14, 1.8], ["Al", 0.04, -1.44, -2.79], ["Al", 2.44, 1.72, -1.03], ["Al", -2.48, 1.72, -1.0], ["Al", 2.66, -1.44, -1.03], ["Al", 0.03, 1.78, 2.69], ["B", 0.0, 1.78, -2.71]], "-1, not settled": [["N", 0.85, -1.63, -1.31], ["N", 0.72, 0.05, 2.17], ["N", -2.33, 0.16, -0.19], ["N", 0.53, 1.85, -1.48], ["N", 2.96, 0.19, -0.19], ["B", -0.08, -0.95, 2.84], ["Al", 0.09, -3.0, -0.35], ["Al", -2.57, 0.26, 1.62], ["Al", 2.56, 0.21, 1.66], ["Al", 0.1, 1.84, 2.46], ["B", -0.13, 1.45, -2.72], ["Al", -2.59, -1.36, -1.18], ["Al", 2.4, 1.73, -1.15], ["N", -1.59, -1.21, 2.47], ["Al", 2.66, -1.4, -1.16], ["Al", -2.48, 1.73, -1.12]], "-2, not settled": [["N", 0.71, -0.05, 2.15], ["N", 0.85, -1.64, -1.33], ["N", -2.32, 0.12, -0.21], ["N", 0.51, 1.8, -1.55], ["Al", 0.16, 1.83, 2.33], ["Al", 2.51, 0.23, 1.63], ["N", 2.99, 0.15, -0.21], ["B", -0.09, -1.01, 2.83], ["Al", -2.55, 0.24, 1.61], ["Al", 0.1, -3.02, -0.37], ["B", -0.14, 1.39, -2.76], ["Al", 2.36, 1.7, -1.12], ["Al", 0.11, 3.14, -0.18], ["Al", -2.58, -1.4, -1.19], ["N", -1.6, -1.26, 2.46], ["Al", -2.47, 1.7, -1.13]]}}}, "notes": {"on all the methods": ["Charges from +4 to −4 were calculated, in a supercell of 96 atoms whose images lie 9.8 Å apart. There, at one mean-value k-point, away from Γ, VASP relaxed 232 defect structures with PBEsol, and then, with r²SCAN, the best at each charge that the defect held. A relaxation stops, often at its first step in the second functional, once it is predicted to gain under 4 meV more in the first or 8 meV in the second (16 after its first step), and that gain is counted. One that runs out of steps may have up to 50 meV left. The size correction (after Kumagai and Oba) uses a static permittivity of 8.9 to 9.6 by axis. Of the structures in PBEsol, 72 began from random distortions on the reported site, at charges of +4, +3, +2, +1, 0, −1, −2 and −3, and 19 of these came to no usable end. Where PBEsol left other forms near the best there, the lowest few were relaxed in r²SCAN too. Last, six in PBEsol began from the best structure of a nearby charge. That stage, with its finds carried to nearby charges, lowered the first supercell's own state by 0.25 eV at 0, 0.20 eV at −1 and 0.29 eV at −2. Since the first supercell's size can decide between close structures, one more of them, at a charge of +2, was relaxed in r²SCAN in a larger one too. Each of three sites of Al had its own search through the charges. The numbers here are for the site Al5, on which the defect costs least in r²SCAN, to within 0.1 eV, in mid-gap. Of the five sites that Al has, only three were calculated.", "The levels on the other sites are only for information, and are from r²SCAN's energies in the first supercell, counted from HSE06's valence-band top. On Al4 it costs 0.26 eV more in mid-gap, and has (+1/0) at 1.11 eV; (0/−2) at 4.75 eV. On Al3 it costs 0.75 eV more in mid-gap, and has (+1/0) at 1.06 eV; (0/−2) at 4.93 eV.", "An electron that might trap itself beside it wasn't sought.", "This La has its usual valence at a charge of 0, so at −2 the last electrons may be trapped on the host's atoms beside it.", "Only the nearest neighbours are listed, so longer bonds may be left out.", "An element's sites are numbered in the order in which the structure lists them.", "Every value leaves out spin–orbit coupling, which in r²SCAN hardly changes the host's gap.", "The host was relaxed with its symmetry kept. On a coarser k-mesh that both codes took, VASP's gap with the supercell's PAW files differs from our DFT code's in HSE06 by −0.005 eV (−0.1%), and in DD-RSH-CAM by −0.019 eV (−0.3%).", "DD-RSH-CAM's share of exact exchange comes from the electronic permittivity in r²SCAN, and wasn't made self-consistent. Fitted to the screening in the random-phase approximation on r²SCAN's bands, its inverse range is 1.45 Å⁻¹.", "The search can still miss a lower structure. In 91 settled defects of a random sample, twelve further random starting structures at each charge that they held lowered the least energy at some Fermi level by over 0.1 eV in 11, in r²SCAN's first supercell. The median of those falls was 0.4 eV (17% of the gap), and the largest 1.9 eV. Counting unstable charges too, 27 of 424 states fell by over 0.1 eV. This record's values include no such further random structures.", "At a charge of 0, −1 and −2, the stage with random starts replaced the search's earlier state, for a gain of under 0.5 eV. That earlier state didn't go on to any larger supercell or hybrid, where it could be the lower. ", "To scale any error here, 0.1 eV is 2% of this crystal's gap in HSE06. The tests and other runs of ours that the methods' notes cite mostly used earlier builds of the programs."], "on r²SCAN": ["Aligned by the mean electrostatic potential, HSE06's valence-band top lies 0.65 eV below r²SCAN's, and its conduction-band bottom 0.08 eV above r²SCAN's, whose gap is 4.35 eV with the supercell's settings. Unless it is said below, a deep level stays put while those edges move, so its depth changes by that edge's shift.", "With r²SCAN, VASP also relaxed the states that are stable or nearly so in a larger supercell, of 240 atoms whose images lie 14.4 Å apart, and corrected them likewise. That changed their energies by −0.22 eV at +2, −0.04 eV at +1, −0.06 eV at +1 with the hole trapped, −0.08 eV at 0, −0.10 eV at −1 and −0.13 eV at −2. The results include those changes, while the structures and the relaxation that follows a capture are the first cell's. Any other charge takes the change of the nearest one that was repeated without a trapped carrier. Counting from the valence-band top, the first cell alone gave (+2/+1) at 0.76 eV; (+1/0) at 0.90 eV; (0/−1) at 4.62 eV; (−1/−2) at 4.80 eV. Not all of that is settled.", "At a charge of 0, it has 4 N at 2.23 to 2.35 Å, where Al had 4 N at 1.85 to 1.93 Å. At a charge of −1, with one unpaired electron and 51% of the atoms' spin on one La and one N, it has 4 N at 2.26 to 2.43 Å, where Al had 4 N at 1.85 to 1.93 Å, and lies 0.3 Å off the site. At a charge of −2, it has 4 N at 2.26 to 2.43 Å, where Al had 4 N at 1.85 to 1.93 Å, and lies 0.3 Å off the site.", "These energies put the crystal 135 meV per atom above its competing phases of other formulas, so it is taken as level with them, which narrows the chemical potentials' range or fixes them.", "The following capture's numbers are only for information, and aren't settled, since one of its two states is never stable. At a charge of +1 the defect can capture an electron from the conduction-band bottom, which frees 4.21 eV. The atoms then move, by 2.2 amu^½ Å in mass-weighted distance, and give 0.67 eV to phonons, so the emission peaks at 3.54 eV. Of that relaxation, 0.23 eV is the correction for the cell's size, mostly for the ions' polarisation beyond it. The motion and its forces are only those within the cell. By the forces that set off that motion, the phonons' mean energy is 77 meV, and so the Huang–Rhys factor is 8.7. That makes the band 0.53 eV wide at half its height in the cold, and 0.56 eV at 300 K. The two states' parabolas cross 4.7 eV up, which is the classical barrier to capture without light. Any error in HSE06's gap passes into these energies. This capture is at the level (+1/0), 0.88 eV above the valence-band top and 4.21 eV below the conduction-band bottom. That isn't among the levels above, since the state at a charge of +1 misses being stable by 0.02 eV where it comes nearest. In that state the hole traps itself. 49% of its orbital is on one N, with 19% on one La and 6% on another N nearby. The first N's 3 bonds to Al, of 1.81 to 1.84 Å, lengthen by between 0.04 and 0.09 Å, and its bond to La, of 2.23 Å, lengthens by 0.01 Å.", "Where La has a partly filled d or f shell, its levels are less sure, since r²SCAN misplaces such a shell.", "These further numbers aren't settled. A state at a charge of +3 isn't counted, since this method can't put a further, loosely held hole on the same footing as the trapped first one. If it is counted, then by r²SCAN's own states, at +4, +3, +2, +1, 0, −1, −2, −3 and −4, without the trapped one, (+3/0) lies 0.93 eV above the valence-band top.", "At a charge of +2 a lower form was found that couldn't be counted, so its energy and levels aren't settled.", "These numbers aren't settled, and are only for information. The charges that came out stable are +2, 0, −1 and −2. With the Fermi level at the valence-band top, the formation energy came out at 1.33 eV at a charge of +2. Counted from the valence-band top, the runs put the level (+2/0) at 0.90 eV.", "By these runs that charge is never stable.", "N₂ is taken as no richer than at 1000 K and 1 bar, and all else is at 0 K. No growth is in equilibrium with so unstable a crystal. ", "The supercell's shape and volume were held, and the strain around this La reaches its images, so the formation energies may be too high or too low.", "By this method, the last electron at a charge of −2 is bound hardly more deeply, if at all, than one that traps itself in the perfect crystal, which gains perhaps 0.32 eV with its self-interaction avoided. So it may belong or pass to the host, and that charge may not be stable. The charge −1 is stable by only 0.08 eV, which is within this method's error, so it may not be stable at all. HSE06 often makes so wide a gap too narrow, by a few tenths of an eV or, in the widest, by over 2 eV, so levels may lie further from one edge or both than is given, and one just inside the true gap may be missed. The edges' error also passes into the formation energies of charged states, and of those with a shallow or localised carrier.", "The chemical potentials rest on energies at 0 K in r²SCAN, by our DFT code, of the elements, the host and any competing phases, each relaxed within its symmetry and searched for lower magnetic states in small cells. Those phases were picked from lists of known and predicted crystals by earlier calculations and learned potentials' estimates, so one may have been missed. Unmeasured cells that seem to be only the host with a little of the guest weren't counted.", "The formation energy depends only on the difference between the two chemical potentials, and other pairs may give the same.", "This La has no valence electron left to give once the defect's charge is 0, so at +2 the further holes are on the host's atoms."], "on HSE06": ["Our DFT code then relaxed the perfect cell and ten of the defect's structures in HSE06, on the same lattice. The perfect cell's atoms moved by up to 0.01 Å, which gained 0.01 eV, and the defect's structures were given the same moves beforehand. The valence-band top and the gap of 5.04 eV are HSE06's by our DFT code for the crystal's own cell, whose atoms were relaxed likewise, but on a k-mesh and with its symmetry kept. That narrowed the gap by 0.04 eV.", "The study in r²SCAN has these doubts. At a charge of +2 a lower form was found that couldn't be counted, so its energy and levels aren't settled. The hybrid started only from its structures, so a level beside a charge of +2 isn't settled here either.", "At each structure's end our DFT code searched for a lower electronic state, with the net spin free. The atoms were held in that search, so it can miss a state that is lower only once they have moved. For the states that count it found none more than 0.03 eV lower.", "With r²SCAN, VASP also relaxed the states that are stable or nearly so in a larger supercell, of 240 atoms whose images lie 14.4 Å apart, and corrected them likewise. That changed their energies by −0.22 eV at +2, −0.06 eV at +1, −0.08 eV at 0, −0.10 eV at −1 and −0.13 eV at −2. HSE06 wasn't run in that cell, and its energies at those charges are given the same changes. Any other charge takes the change of the nearest one that was repeated without a trapped carrier. Where its own hole is spread and not trapped, that state takes the change of the one without it.", "As the Fermi level rises through the gap, the defect's charge seems to go from +3 to +2, then 0, then −1, then −2. (+3/+2) isn't settled, and came out 0.79 eV above the valence-band top and 4.25 eV below the conduction-band bottom. (+2/0) isn't settled, and came out 0.93 eV above the valence-band top and 4.12 eV below the conduction-band bottom. It takes more than one electron at once (negative U), and there the charge +1 lies 0.40 eV higher. (0/−1) lies 4.51 eV above the valence-band top and 0.53 eV below the conduction-band bottom. (−1/−2) lies 4.56 eV above the valence-band top and 0.48 eV below the conduction-band bottom.", "Counting from the valence-band top, the study from r²SCAN's energies, in HSE06's gap of 5.08 eV on r²SCAN's structure, has (+2/0) at 0.90 eV; (0/−1) at 4.60 eV; (−1/−2) at 4.77 eV. Not all of that study's levels are settled.", "At a charge of 0, it has 4 N at 2.23 to 2.33 Å, where Al had 4 N at 1.85 to 1.93 Å. At a charge of −1, with one unpaired electron and 45% of the atoms' spin on one La and two Al, it has 4 N at 2.25 to 2.42 Å, where Al had 4 N at 1.85 to 1.93 Å, and lies 0.3 Å off the site. At a charge of −2, it has 4 N at 2.27 to 2.45 Å, where Al had 4 N at 1.85 to 1.93 Å, and lies 0.3 Å off the site.", "At a charge of −4 it can rearrange, but the best such structure that was found misses being stable by 0.63 eV where it comes nearest: it has 4 N at 2.23 to 2.33 Å, where Al had 4 N at 1.85 to 1.93 Å.", "The defect's own relaxation in HSE06 gained 0.10 eV at +4, 0.02 eV at +3, 0.02 eV at +2, 0.01 eV at +1, 0.02 eV at 0, 0.02 eV at −1, 0.02 eV at −2, 0.02 eV at −3 and 0.03 eV at −4.", "The following capture's numbers are only for information, and aren't settled, since one of its two states isn't counted as stable. At a charge of +2 the defect can capture an electron from the conduction-band bottom, which frees 3.72 eV. Of that relaxation, 0.16 eV is the correction for the cell's size, mostly for the ions' polarisation beyond it. The motion and its forces are only those within the cell. An atom moves by 1.5 Å or more, even to the nearest copy of the final structure. Any error in HSE06's gap passes into these energies. So this capture's relaxation may include a step from one well to another, which one pair of parabolas doesn't describe, and no phonon energy, Huang–Rhys factor, barrier or width is given. This capture is at the level (+2/+1), 1.33 eV above the valence-band top and 3.72 eV below the conduction-band bottom. That isn't among the levels above, since the state at a charge of +1 misses being stable by 0.40 eV where it comes nearest. In that state, with one unpaired electron and 55% of the atoms' spin on one N, it has 4 N at 2.26 to 2.35 Å, where Al had 4 N at 1.85 to 1.93 Å, and lies 0.3 Å off the site.", "Where La has a partly filled d or f shell, its levels are less sure, since its starting structures and spins come from semilocal functionals, and a hybrid too can misplace such a shell.", "The charge −1 is stable by only 0.02 eV, which is within this method's error, so it may not be stable at all. In the study in r²SCAN, the last electron at a charge of −2 is bound hardly more deeply, if at all, than one that traps itself in the perfect crystal, which gains perhaps 0.32 eV with its self-interaction avoided. So it may belong or pass to the host, and that charge may not be stable. HSE06 often makes so wide a gap too narrow, by a few tenths of an eV or, in the widest, by over 2 eV, so levels may lie further from one edge or both than is given, and one just inside the true gap may be missed.", "The search can miss holes that are trapped on separate anions, and the hybrid was given a further start for them only where its notes say so, on one choice of atoms. So a state with several holes may lie lower than any here, by some tenths of an eV or more, which would move or add levels on the valence band's side.", "This La has no valence electron left to give once the defect's charge is 0, so at +2 the further holes are on the host's atoms."], "on DD-RSH-CAM": ["Our DFT code then relaxed the perfect cell and ten of the defect's structures in DD-RSH-CAM, on the same lattice. The perfect cell's atoms hardly moved. The valence-band top and the gap of 5.89 eV are DD-RSH-CAM's by our DFT code for the crystal's own cell, whose atoms were relaxed likewise, but on a k-mesh and with its symmetry kept. That hardly changed the gap. DD-RSH-CAM's share of exact exchange falls from 100% at short range to 23% at long range, which is the inverse of the crystal's electronic permittivity, and is half way between at 0.3 Å.", "The study in r²SCAN has these doubts. At a charge of +2 a lower form was found that couldn't be counted, so its energy and levels aren't settled. The hybrid started only from its structures, so a level beside a charge of +2 isn't settled here either.", "At each structure's end our DFT code searched for a lower electronic state, with the net spin free. The atoms were held in that search, so it can miss a state that is lower only once they have moved. For the states that count it found none more than 0.03 eV lower.", "With r²SCAN, VASP also relaxed the states that are stable or nearly so in a larger supercell, of 240 atoms whose images lie 14.4 Å apart, and corrected them likewise. That changed their energies by −0.22 eV at +2, −0.06 eV at +1, −0.08 eV at 0, −0.10 eV at −1 and −0.13 eV at −2. DD-RSH-CAM wasn't run in that cell, and its energies at those charges are given the same changes. Any other charge takes the change of the nearest one that was repeated without a trapped carrier. Where its own hole is spread and not trapped, that state takes the change of the one without it.", "As the Fermi level rises through the gap, the defect's charge seems to go from +4 to +3, then 0, then −1, then −2. (+4/+3) lies 0.23 eV above the valence-band top and 5.66 eV below the conduction-band bottom. (+3/0) isn't settled, and came out 1.52 eV above the valence-band top and 4.38 eV below the conduction-band bottom. It takes more than one electron at once (negative U), and there the charge +2 lies 0.03 eV higher and +1 lies 0.42 eV higher. (0/−1) lies 5.01 eV above the valence-band top and 0.89 eV below the conduction-band bottom. (−1/−2) lies 5.17 eV above the valence-band top and 0.73 eV below the conduction-band bottom.", "Counting from the valence-band top, the study from r²SCAN's energies, in HSE06's gap of 5.1 eV, has (+2/0) at 0.90 eV; (0/−1) at 4.60 eV; (−1/−2) at 4.77 eV. That puts (+2/0) 4.19 eV, (0/−1) 0.48 eV and (−1/−2) 0.32 eV below HSE06's conduction-band bottom. Not all of that study's levels are settled.", "At a charge of 0, it has 4 N at 2.22 to 2.33 Å, where Al had 4 N at 1.85 to 1.93 Å. At a charge of −1, with one unpaired electron and 44% of the atoms' spin on one La and two Al, it has 4 N at 2.26 to 2.44 Å, where Al had 4 N at 1.85 to 1.93 Å, and lies 0.3 Å off the site. At a charge of −2, it has 4 N at 2.27 to 2.45 Å, where Al had 4 N at 1.85 to 1.93 Å, and lies 0.3 Å off the site. At a charge of +3, with one unpaired electron and 59% of the atoms' spin on one N, it has 4 N at 2.23 to 2.49 Å, where Al had 4 N at 1.85 to 1.93 Å, and lies 0.6 Å off the site, and one N atom has moved 1.8 Å off its site, and two N have formed a bond of 1.37 Å. At a charge of +4, it has 4 N at 2.23 to 2.62 Å, where Al had 4 N at 1.85 to 1.93 Å, and lies 0.6 Å off the site, and one N atom has moved 1.9 Å off its site, and two N have formed a bond of 1.24 Å.", "The defect's own relaxation in DD-RSH-CAM gained 0.18 eV at +4, 0.04 eV at +3, 0.03 eV at +2, 0.04 eV at +1, 0.04 eV at 0, 0.04 eV at −1, 0.05 eV at −2, 0.03 eV at −3 and 0.05 eV at −4.", "The following capture's numbers are only for information, and aren't settled, since one of its two states isn't counted as stable. At a charge of +3 the defect can capture an electron from the conduction-band bottom, which frees 4.35 eV. The atoms then rearrange, by 16.6 amu^½ Å in mass-weighted distance, and give 1.24 eV to phonons, so the emission peaks at 3.12 eV. Of that relaxation, 0.08 eV is the correction for the cell's size, mostly for the ions' polarisation beyond it. The motion and its forces are only those within the cell. An atom moves by 1.5 Å or more, even to the nearest copy of the final structure. Any error in DD-RSH-CAM's gap passes into these energies. So this capture's relaxation probably includes a step from one well to another, which one pair of parabolas doesn't describe, and no phonon energy, Huang–Rhys factor, barrier or width is given. This capture is at the level (+3/+2), 1.54 eV above the valence-band top and 4.35 eV below the conduction-band bottom. That isn't among the levels above, since the state at a charge of +2 misses being stable by 0.03 eV where it comes nearest.", "Where La has a partly filled d or f shell, its levels are less sure, since its starting structures and spins come from semilocal functionals, and a hybrid too can misplace such a shell. That near the valence-band top, and at so high a charge, (+4/+3) may not lie in the gap at all, given the error of the correction for the cell's size.", "The charge −1 is stable by only 0.08 eV, which is within this method's error, so it may not be stable at all. In the study in r²SCAN, the last electron at a charge of −2 is bound hardly more deeply, if at all, than one that traps itself in the perfect crystal, which gains perhaps 0.32 eV with its self-interaction avoided. So it may belong or pass to the host, and that charge may not be stable.", "The search can miss holes that are trapped on separate anions, and the hybrid was given a further start for them only where its notes say so, on one choice of atoms. So a state with several holes may lie lower than any here, by some tenths of an eV or more, which would move or add levels on the valence band's side.", "This La has no valence electron left to give once the defect's charge is 0, so at +4 the further holes are on the host's atoms."]}, "run_times": ["HSE06 single point, with a search for lower states, in our DFT code, 2 runs (96 atoms): 156 to 255 s each on 8 vCPUs (AMD EPYC).", "HSE06 relaxation, with a search for lower states, in our DFT code, 11 runs (96 atoms): 151 to 2,256 s each on 8 vCPUs (AMD EPYC, Intel Xeon).", "HSE06 band edges of the host in our DFT code (16 atoms): 18 s on 16 vCPUs (AMD EPYC).", "HSE06 relaxation of the host's own cell in our DFT code (16 atoms): 50 s on 8 vCPUs (AMD EPYC).", "HSE06 band edges of the host in our DFT code (16 atoms): 128 s on 8 vCPUs (Intel Xeon).", "DD-RSH-CAM single point, with a search for lower states, in our DFT code, 2 runs (96 atoms): 172 to 243 s each on 8 vCPUs (AMD EPYC, Intel Xeon).", "DD-RSH-CAM relaxation, with a search for lower states, in our DFT code, 11 runs (96 atoms): 151 to 2,826 s each on 8 vCPUs (AMD EPYC, Intel Xeon).", "DD-RSH-CAM band edges of the host in our DFT code (16 atoms): 27 s on 16 vCPUs (AMD EPYC).", "DD-RSH-CAM relaxation of the host's own cell in our DFT code (16 atoms): 93 s on 8 vCPUs (AMD EPYC).", "DD-RSH-CAM band edges of the host in our DFT code (16 atoms): 83 s on 8 vCPUs (AMD EPYC).", "HSE06 single point of a reference in our DFT code, 2 runs (1 to 4 atoms): 12 to 67 s each on 8 vCPUs (AMD EPYC).", "r²SCAN single point, with a search for lower states, in our DFT code, 5 runs (96 atoms): 30 to 174 s each on 8 vCPUs (AMD EPYC, Intel Xeon).", "r²SCAN single point of a reference in our DFT code, 2 runs (1 to 4 atoms): 3 to 13 s each on 8 vCPUs (AMD EPYC, Intel Xeon).", "G₀W₀ of the host in our DFT code (16 atoms): 20 s on 16 vCPUs (AMD EPYC).", "G₀W₀ of a doped supercell in our DFT code, 3 runs (96 atoms): 51 to 194 s each on 16 vCPUs (AMD EPYC)."]}